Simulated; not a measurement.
{"material": "amorphous Zr₀.₉La₀.₁O₁.₉₅ on GaN", "family": "amorphous insulators on GaN and silicon carbide", "design": {"channel": "GaN", "host": "Zr", "guest": "La", "share": 0.1, "nitrogen": 0}, "what": "one cell of amorphous Zr₀.₉La₀.₁O₁.₉₅", "formula": "La4Zr31O68", "method": "Quenched from the melt with the learned potential PET-MAD, which also gave the vibrations, and relaxed with its cell in r²SCAN (our DFT code). The gap with vibrations is from one snapshot, so its difference from the gap at rest is noisy. A gap is at Γ. It passes over one filled level for every 20 anions, and up to as many empty ones that are spread over fewer than ten atoms. The optical permittivity is from r²SCAN in VASP.", "check_against_measurements": {"summary": "Barriers for holes were compared with 18 photoemission values from three groups, mostly of simple oxides on GaN. A change of insulator within one group's values was 0.63 eV off, against 1.03 eV for predicting no change, but among the metal oxides alone it was hardly better than predicting no change. Barriers for electrons failed the same check (1.6 eV off, no better than no change), and oxynitrides, the interface's own dipole and the other properties are unchecked.", "properties": {"barrier for holes": {"bar": "missed, with an error in a change of 0.63 eV, where 0.5 was allowed and predicting no change gives 1.03", "least_change_taken_as_resolved": "0.65 eV"}}, "failed": {"barrier for electrons": "an error in a change of 1.63 eV, against a bar of 0.50 and 1.60 for predicting no change"}}, "known_limit": "Against 12 measured cases on GaN and SiC, ten of this method's conduction edges were within about 0.8 eV, as often high as low. MgO's was about 3 eV too low, and that of an oxide of Al and Ti 1.5 eV too high. So a change in the barrier for electrons between insulators was no better than predicting none.", "caveats": ["By our own rule, a cell is partly crystallised if its cations' strongest Bragg peak is over half a perfect crystal's. Glassy ones have 0.15 to 0.4 of it, and some lie between.", "The hybrid's gaps of these glasses can miss those of real films by about 2 eV either way. Silica's is 9.9 eV against a measured 8.9 (Afanas'ev and Stesmans, 2000), and MgO's barriers on GaN are 2.3 eV for holes and 0.1 for electrons, against a measured 1.2 and 2.8 (Supardan and colleagues, 2019)."], "quench_ps": 14.4, "partly_crystallised": false, "density_g_cm3": 5.523, "optical_permittivity_zz": 4.613, "gap_ev": {"r2scan": 4.284, "hse06": 5.364, "dielectric_dependent_pbe0": 5.816, "dielectric_dependent_pbe0_with_vibrations": 5.243}, "cations": {"La": {"anions_around": 7.5, "median_bond_angstrom": 2.478}, "Zr": {"anions_around": 6.516, "median_bond_angstrom": 2.131}}, "largest_force_left_ev_angstrom": 0.055, "structure_from_learned_potential": {"lattice_angstrom": [[11.12, 0.0, 0.0], [0.0, 11.12, 0.0], [0.0, 0.0, 11.12]], "sites_fractional": [["La", 0.8181, 0.1646, 0.1903], ["O", 0.1934, 0.053, 0.4895], ["Zr", 0.6404, 0.2902, 0.9486], ["Zr", 0.4918, 0.6499, 0.3715], ["Zr", 0.6633, 0.8124, 0.6538], ["Zr", 0.1416, 0.428, 0.5782], ["O", 0.9906, 0.9335, 0.1907], ["O", 0.2917, 0.9216, 0.0067], ["O", 0.7045, 0.9951, 0.2505], ["O", 0.6771, 0.1649, 0.4454], ["O", 0.5345, 0.4927, 0.6614], ["O", 0.0286, 0.8601, 0.4402], ["Zr", 0.1565, 0.722, 0.4572], ["O", 0.5584, 0.7987, 0.3027], ["Zr", 0.6237, 0.998, 0.4128], ["O", 0.8225, 0.843, 0.0369], ["O", 0.1515, 0.5424, 0.4248], ["Zr", 0.8697, 0.7482, 0.455], ["O", 0.4271, 0.728, 0.0114], ["Zr", 0.4214, 0.3528, 0.6448], ["La", 0.8303, 0.9928, 0.8642], ["Zr", 0.6411, 0.3462, 0.4102], ["O", 0.5489, 0.2616, 0.7873], ["O", 0.0865, 0.6946, 0.2527], ["O", 0.8174, 0.3582, 0.3039], ["O", 0.7468, 0.8775, 0.4936], ["Zr", 0.7194, 0.5092, 0.6798], ["O", 0.5564, 0.9169, 0.0665], ["O", 0.8778, 0.5777, 0.4182], ["O", 0.0846, 0.8183, 0.0147], ["O", 0.8923, 0.2898, 0.8236], ["Zr", 0.5658, 0.0864, 0.7063], ["O", 0.4691, 0.3362, 0.4523], ["O", 0.017, 0.6832, 0.583], ["Zr", 0.0544, 0.2169, 0.8469], ["Zr", 0.2223, 0.4678, 0.8903], ["O", 0.4404, 0.0452, 0.8396], ["O", 0.2118, 0.0068, 0.2314], ["O", 0.0005, 0.0901, 0.7006], ["Zr", 0.3356, 0.1657, 0.4391], ["Zr", 0.9537, 0.7317, 0.1217], ["O", 0.8887, 0.5505, 0.1672], ["Zr", 0.0562, 0.0137, 0.3411], ["O", 0.096, 0.8575, 0.7753], ["O", 0.9945, 0.0838, 0.9608], ["Zr", 0.1177, 0.993, 0.0686], ["O", 0.1545, 0.6249, 0.8134], ["O", 0.5535, 0.9492, 0.5833], ["O", 0.2152, 0.6043, 0.0414], ["O", 0.434, 0.1638, 0.5975], ["Zr", 0.2268, 0.5807, 0.2189], ["Zr", 0.3562, 0.187, 0.9074], ["O", 0.2695, 0.7566, 0.5813], ["O", 0.3067, 0.5072, 0.6264], ["O", 0.1135, 0.4368, 0.221], ["O", 0.724, 0.141, 0.9886], ["O", 0.6957, 0.4753, 0.8649], ["Zr", 0.981, 0.7015, 0.7629], ["O", 0.7367, 0.3737, 0.5662], ["O", 0.4508, 0.0435, 0.3609], ["O", 0.3258, 0.3318, 0.8085], ["Zr", 0.44, 0.3482, 0.1743], ["Zr", 0.2346, 0.7535, 0.9283], ["O", 0.2054, 0.1608, 0.0065], ["O", 0.0654, 0.3666, 0.9797], ["O", 0.5698, 0.705, 0.7954], ["O", 0.3997, 0.5145, 0.2522], ["O", 0.7885, 0.3657, 0.0494], ["O", 0.8367, 0.8151, 0.7384], ["Zr", 0.6944, 0.8327, 0.1598], ["O", 0.2139, 0.1148, 0.7802], ["Zr", 0.1485, 0.9948, 0.6739], ["La", 0.8691, 0.2014, 0.5685], ["O", 0.4841, 0.2205, 0.0329], ["Zr", 0.8955, 0.4553, 0.9197], ["O", 0.6103, 0.3069, 0.2294], ["Zr", 0.9664, 0.4598, 0.3361], ["O", 0.3161, 0.7202, 0.3257], ["O", 0.3045, 0.2525, 0.2641], ["O", 0.2525, 0.2971, 0.5451], ["Zr", 0.7184, 0.4892, 0.1744], ["O", 0.1102, 0.3841, 0.7535], ["O", 0.0059, 0.3537, 0.4839], ["Zr", 0.5408, 0.5962, 0.9486], ["O", 0.7415, 0.1031, 0.6998], ["O", 0.915, 0.1031, 0.391], ["O", 0.7438, 0.6604, 0.5868], ["O", 0.6297, 0.9272, 0.8039], ["O", 0.6566, 0.6492, 0.095], ["O", 0.8305, 0.7655, 0.2716], ["O", 0.9437, 0.6322, 0.9475], ["La", 0.3885, 0.9041, 0.2032], ["O", 0.3509, 0.8052, 0.7935], ["O", 0.384, 0.5584, 0.857], ["Zr", 0.484, 0.8786, 0.9051], ["O", 0.8937, 0.5311, 0.7464], ["O", 0.0383, 0.1689, 0.1977], ["O", 0.6283, 0.5276, 0.3406], ["Zr", 0.1601, 0.283, 0.1403], ["O", 0.5568, 0.4421, 0.0506], ["O", 0.5083, 0.7027, 0.5425], ["Zr", 0.3958, 0.6572, 0.6827], ["O", 0.3014, 0.3784, 0.0482]]}, "structure_after_r2scan": {"lattice_angstrom": [[11.253, 0.218, 0.257], [0.218, 11.056, 0.129], [0.257, 0.129, 10.817]], "sites_fractional": [["La", 0.8248, 0.1533, 0.1785], ["O", 0.1847, 0.0657, 0.509], ["Zr", 0.6378, 0.2638, 0.9401], ["Zr", 0.4894, 0.6424, 0.3531], ["Zr", 0.6876, 0.8108, 0.6536], ["Zr", 0.1458, 0.4701, 0.5727], ["O", 0.9692, 0.9905, 0.2162], ["O", 0.2881, 0.9328, 0.0212], ["O", 0.6981, 0.9871, 0.2436], ["O", 0.6557, 0.1522, 0.4984], ["O", 0.559, 0.417, 0.5889], ["O", 0.0184, 0.8617, 0.4451], ["Zr", 0.1657, 0.7415, 0.4254], ["O", 0.5604, 0.8006, 0.3015], ["Zr", 0.6222, 0.9929, 0.4153], ["O", 0.8317, 0.8202, 0.0288], ["O", 0.2027, 0.5607, 0.4128], ["Zr", 0.8798, 0.73, 0.4357], ["O", 0.4104, 0.7165, 0.9684], ["Zr", 0.4017, 0.3658, 0.6731], ["La", 0.8546, 0.9734, 0.8737], ["Zr", 0.6382, 0.335, 0.4176], ["O", 0.4975, 0.2629, 0.8112], ["O", 0.0831, 0.704, 0.2547], ["O", 0.8035, 0.3499, 0.2895], ["O", 0.7539, 0.8708, 0.4813], ["Zr", 0.7153, 0.4987, 0.6564], ["O", 0.5539, 0.8932, 0.0535], ["O", 0.909, 0.5599, 0.3918], ["O", 0.0714, 0.8402, 0.0325], ["O", 0.9394, 0.3009, 0.8075], ["Zr", 0.5714, 0.1035, 0.6922], ["O", 0.4614, 0.3071, 0.3919], ["O", 0.0449, 0.6547, 0.5642], ["Zr", 0.0831, 0.2027, 0.8601], ["Zr", 0.2152, 0.4907, 0.8975], ["O", 0.4624, 0.0403, 0.8366], ["O", 0.1961, 0.9962, 0.2582], ["O", 0.0178, 0.0776, 0.7275], ["Zr", 0.331, 0.1804, 0.45], ["Zr", 0.9609, 0.7033, 0.1128], ["O", 0.8731, 0.5377, 0.1054], ["Zr", 0.0428, 0.0349, 0.3764], ["O", 0.0853, 0.8475, 0.79], ["O", 0.9885, 0.1011, 0.987], ["Zr", 0.1125, 0.0008, 0.0953], ["O", 0.2155, 0.6561, 0.7985], ["O", 0.5604, 0.9422, 0.5962], ["O", 0.1983, 0.6265, 0.0392], ["O", 0.4284, 0.1808, 0.6094], ["Zr", 0.2334, 0.5693, 0.2146], ["Zr", 0.3586, 0.1712, 0.9112], ["O", 0.2521, 0.8066, 0.5705], ["O", 0.3131, 0.5265, 0.6265], ["O", 0.0953, 0.4522, 0.2362], ["O", 0.7229, 0.1171, 0.9996], ["O", 0.6485, 0.4611, 0.831], ["Zr", 0.0008, 0.6833, 0.749], ["O", 0.7815, 0.3797, 0.534], ["O", 0.4484, 0.0435, 0.3778], ["O", 0.26, 0.3132, 0.8263], ["Zr", 0.4441, 0.3325, 0.1977], ["Zr", 0.2239, 0.7834, 0.9328], ["O", 0.2005, 0.1633, 0.0256], ["O", 0.0738, 0.3719, 0.9829], ["O", 0.5538, 0.7117, 0.7683], ["O", 0.4046, 0.5144, 0.2501], ["O", 0.7823, 0.3528, 0.0145], ["O", 0.8597, 0.8044, 0.7151], ["Zr", 0.6902, 0.8198, 0.1522], ["O", 0.2287, 0.0852, 0.8002], ["Zr", 0.1779, 0.9673, 0.6818], ["La", 0.8813, 0.2088, 0.6196], ["O", 0.4669, 0.2035, 0.0508], ["Zr", 0.9152, 0.4543, 0.9166], ["O", 0.6214, 0.2869, 0.2249], ["Zr", 0.957, 0.396, 0.3554], ["O", 0.3201, 0.7338, 0.2985], ["O", 0.2902, 0.241, 0.268], ["O", 0.2606, 0.3214, 0.5589], ["Zr", 0.7098, 0.4699, 0.1574], ["O", 0.0891, 0.486, 0.7554], ["O", 0.0281, 0.3504, 0.5161], ["Zr", 0.5307, 0.5704, 0.9354], ["O", 0.7137, 0.1783, 0.763], ["O", 0.8987, 0.1226, 0.4314], ["O", 0.7422, 0.6529, 0.5622], ["O", 0.6619, 0.9252, 0.8028], ["O", 0.6382, 0.639, 0.0859], ["O", 0.8318, 0.7476, 0.258], ["O", 0.9964, 0.6264, 0.9309], ["La", 0.3933, 0.9263, 0.2102], ["O", 0.335, 0.8547, 0.7802], ["O", 0.3978, 0.5016, 0.8397], ["Zr", 0.496, 0.8667, 0.885], ["O", 0.8597, 0.5476, 0.7593], ["O", 0.0295, 0.2223, 0.2531], ["O", 0.6262, 0.5136, 0.3324], ["Zr", 0.1586, 0.2984, 0.1502], ["O", 0.5547, 0.4238, 0.0524], ["O", 0.4782, 0.6785, 0.5271], ["Zr", 0.3678, 0.6942, 0.6761], ["O", 0.2907, 0.4136, 0.0831]]}, "run_times": ["r²SCAN and HSE06 on the channel's crystal in our DFT code (4 atoms): 11 s on 16 vCPUs (Intel Xeon).", "melt, quench and vibrations of the glass with PET-MAD, 6 runs (103 atoms): 1,222 to 3,414 s each on 4 vCPUs (AMD EPYC, Intel Xeon).", "r²SCAN relaxation of the glass in our DFT code, 6 runs (103 atoms): 112 to 885 s each on 16 vCPUs (AMD EPYC, Intel Xeon).", "levels of the glass in our DFT code, once with HSE06 and twice with dielectric-dependent PBE0, 6 runs (103 atoms): 249 to 346 s each on 16 vCPUs (AMD EPYC, Intel Xeon).", "melt and quench of the insulator on the channel with PET-MAD, 10 runs (283 atoms): 774 to 5,680 s each on 16 vCPUs (AMD EPYC, Intel Xeon).", "r²SCAN relaxation of the stack in our DFT code, 10 runs (373 atoms): 333 to 715 s each on 16 vCPUs (AMD EPYC, Intel Xeon)."]}